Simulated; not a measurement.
{"formula": "NaLiSi2O5·2H2O", "space_group": "C2/c", "property": "band gap", "method": {"name": "HSE06, without phonons or spin–orbit coupling, but for the values that name the coupling", "program": "dft"}, "structure": {"cell": {"a": 14.35, "b": 8.283, "c": 5.031, "beta": 97.24}, "sites": [["Na", "4e", 0, 0.6416, 0.25], ["Li", "4e", 0, 0.0079, 0.25], ["H", "8f", 0.0847, 0.3051, 0.2692], ["H", "8f", 0.1566, 0.3967, 0.4733], ["Si", "8f", 0.1862, 0.0977, 0.0606], ["O", "4c", 0.25, 0.25, 0], ["O", "8f", 0.0761, 0.1299, 0.0131], ["O", "8f", 0.0905, 0.3916, 0.4021], ["O", "8f", 0.2199, 0.0498, 0.3754]], "relaxed_in": "r²SCAN", "starting_structure": "a measured one from the Crystallography Open Database"}, "values": {"band_gap_eV": 6.89, "gap_type": "direct", "valence_top_at": "Γ", "conduction_bottom_at": "Γ", "least_direct_gap_eV": 6.89, "band_gap_with_spin_orbit_eV": 6.89}, "ground_state": {"method": "r²SCAN", "program": "dft", "energy_above_hull_meV_per_atom": 0, "band_gap_eV": 5.73, "magnetic_order": "none"}, "notes_on_the_results": {"notes": ["Spin–orbit coupling doesn't change the gap in r²SCAN on this structure, and so is taken not to change HSE06's."], "on_the_method": {"known_error": "In our tests on 19 crystals other than halides to which it gave over 6 eV, HSE06 missed the measured gap, mostly an edge of absorption, by 0.65 eV on average, and was usually too narrow."}}, "run_times": {"this_property": ["HSE06 single point with band energies (30 atoms, 30 k-points, bands at 4 k-points): 26 s on 16 vCPUs (AMD EPYC).", "r²SCAN+SOC single point with band energies (30 atoms, 36 k-points, with a search for the band edges over many further k-points): 20 s on 16 vCPUs (AMD EPYC).", "Together these used 12 vCPU-minutes.", "Of these, the runs added for a study of the band edges with spin–orbit coupling (methods run: r²SCAN+SOC) used 5.3 vCPU-minutes.", "A calculation may also rest on runs that weren't added for it."]}}